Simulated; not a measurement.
{"series": "Co on Al's site in different crystals", "what_changes": "the host, in order of its band gap", "about": "These values are gathered from the members' own records, and the series may have further members that aren't given here. A pair of members is compared in the methods that have both. The methods disagree on it if two put it in opposite orders, each by more than any stated margin, and it's otherwise too close to tell if one is within that margin. Signs are counted likewise. A percentage is null where the mean size is within the margin. Agreement between methods doesn't show that they're right.", "quantities": [{"quantity": "the donor level, at which it stops being positive, in eV below the conduction-band bottom", "methods_and_checks": ["Each member is one guest atom in a supercell at one k-point, corrected for the cell's size, and usually by a larger cell in r²SCAN, which in narrow gaps has four. With VASP its structures were searched for in PBEsol and relaxed in r²SCAN, with rVV10 where that is named. The hybrids HSE06 and DD-RSH-CAM, in our DFT code, start mainly from those and from each other's, and r²SCAN's levels are set against HSE06's band edges, so the three aren't independent. Spin–orbit coupling is left out. Where an element has several sites, members may be on different ones. A value that isn't settled is left out, and the members' own records have further doubts. On 104 measured levels r²SCAN was 14% of the gap off on average, which passed our mark. It missed on 3d metals on a site and in Ge. On 105 measured levels HSE06 was 13% of the gap off on average, which passed our mark. It missed on 3d metals on a site, on interstitials and in Ge. On 98 measured levels DD-RSH-CAM was 16% of the gap off on average, which passed our mark. It missed on 3d metals on a site, on interstitials, in Ge, on single acceptors, on interstitial hydrogen and on 3d metals. The tests of the method as it's run here weren't blind: the calculation, and our rules for which values count, were refined after results on those cases had been seen, though nothing was fitted to them. In earlier blind tests against measurement, all three passed our mark on hydrogen and missed it on single donors, and r²SCAN passed it on 3d metals and missed it on single acceptors. A level in the gap is never negative, so the tally of signs says nothing here."], "members": [{"member": "In3AlAs4 (P-43m)", "note": "None was found in r²SCAN+rVV10. None is counted, though there may be one, in HSE06 and DD-RSH-CAM. It has no larger supercell."}, {"member": "GaAlSb2 (P-4m2)", "note": "None was found in r²SCAN+rVV10 and HSE06. None is counted, though there may be one, in DD-RSH-CAM."}, {"member": "Al2SbAs (P-4m2)", "note": "None was found in each method."}, {"member": "Ga7AlAs8 (F-43m)", "note": "None was found in r²SCAN and HSE06. None is counted, though there may be one, in DD-RSH-CAM."}, {"member": "Al4Sb3As (P-43m)", "note": "None was found in each method. It has no larger supercell."}, {"member": "Ga3AlAs4 (P-43m)", "note": "None was found in r²SCAN. None is counted, though there may be one, in HSE06 and DD-RSH-CAM. It has no larger supercell."}, {"member": "Al8SbAs7 (F-43m)", "note": "None is counted, though there may be one, in each method."}, {"member": "AlSb (F-43m)", "note": "None was found in HSE06 and DD-RSH-CAM. None is counted, though there may be one, in r²SCAN+rVV10."}, {"member": "GaAlAs2 (P-4m2)", "note": "It is (+2/0) in r²SCAN. None was found in HSE06 and DD-RSH-CAM.", "r²SCAN": 1.85}, {"member": "AlAs (F-43m)", "note": "None was found in r²SCAN and HSE06. It isn't settled in DD-RSH-CAM."}, {"member": "InAl3As4 (P-43m)", "note": "It isn't settled in DD-RSH-CAM.", "r²SCAN": 1.92, "HSE06": 2.14}, {"member": "Ga3AlP4 (P-43m)", "note": "None was found in HSE06 and DD-RSH-CAM.", "r²SCAN": 2.01}, {"member": "InAlP2 (P-4m2)", "note": "None was found in HSE06. It isn't settled in DD-RSH-CAM. It has no larger supercell.", "r²SCAN": 2.08}, {"member": "AlP (F-43m)", "note": "It isn't settled in DD-RSH-CAM.", "r²SCAN": 1.88, "HSE06": 2.23}, {"member": "GaAl3P4 (P-43m)", "note": "It isn't settled in DD-RSH-CAM.", "r²SCAN": 1.87, "HSE06": 2.22}, {"member": "InAl3P4 (P-43m)", "r²SCAN": 1.97, "HSE06": 2.28, "DD-RSH-CAM": 2.45}, {"member": "YAl3N4 (Cm)", "note": "It is (+2/0) in DD-RSH-CAM.", "r²SCAN": 2.8, "HSE06": 3.44, "DD-RSH-CAM": 3.55}, {"member": "InAl7N8 (Cm)", "r²SCAN": 3.48, "HSE06": 4.11, "DD-RSH-CAM": 4.76}, {"member": "Al7BN8 (Cm)", "note": "It is (+2/0) in each method.", "r²SCAN": 3.95, "HSE06": 4.03, "DD-RSH-CAM": 4.32}, {"member": "LaAlO3 (R-3c)", "note": "It isn't settled in DD-RSH-CAM. It has no larger supercell.", "r²SCAN": 3.96, "HSE06": 4.51}, {"member": "GaAl7N8 (Cm)", "r²SCAN": 4.15, "HSE06": 4.77, "DD-RSH-CAM": 5.51}, {"member": "ScAl7N8 (Cm)", "r²SCAN": 4.14, "HSE06": 4.75, "DD-RSH-CAM": 5.18}, {"member": "AlN (P6_3mc)", "r²SCAN": 4.41, "HSE06": 5.02, "DD-RSH-CAM": 5.8}, {"member": "Y3Al5O12 (Ia-3d)", "note": "It isn't settled in DD-RSH-CAM.", "r²SCAN": 4.51, "HSE06": 4.95}, {"member": "Al2O3 (R-3c)", "note": "It is (+2/0) in DD-RSH-CAM. It has no larger supercell.", "r²SCAN": 6.5, "HSE06": 7.01, "DD-RSH-CAM": 8.68}, {"member": "AlF3 (R-3c)", "note": "It isn't settled in DD-RSH-CAM. At a charge of +2 the larger supercell gave no usable energy for its lowest state.", "r²SCAN": 8.67, "HSE06": 9.52}], "agreement": {"margin": 0.05, "all methods": {"on_each_member's_sign": {"agree": 14, "disagree": 0}, "on_each_pair's_order": {"agree": 82, "disagree": 2, "too_close_to_tell": 7}}, "HSE06 against r²SCAN": {"on_each_member's_sign": {"agree": 14, "disagree": 0}, "on_each_pair's_order": {"agree": 82, "disagree": 2, "too_close_to_tell": 7}, "mean_difference": 0.484, "mean_absolute_difference_as_percent_of_the_mean_size": 12.5, "mean_absolute_difference_in_changes_between_members_as_percent_of_their_mean_size": 11.3}, "DD-RSH-CAM against r²SCAN": {"on_each_member's_sign": {"agree": 8, "disagree": 0}, "on_each_pair's_order": {"agree": 26, "disagree": 1, "too_close_to_tell": 1}, "mean_difference": 1.11, "mean_absolute_difference_as_percent_of_the_mean_size": 28.2, "mean_absolute_difference_in_changes_between_members_as_percent_of_their_mean_size": 46.0}}}, {"quantity": "the acceptor level, at which it turns negative, in eV above the valence-band top", "methods_and_checks": ["Each member is one guest atom in a supercell at one k-point, corrected for the cell's size, and usually by a larger cell in r²SCAN, which in narrow gaps has four. With VASP its structures were searched for in PBEsol and relaxed in r²SCAN, with rVV10 where that is named. The hybrids HSE06 and DD-RSH-CAM, in our DFT code, start mainly from those and from each other's, and r²SCAN's levels are set against HSE06's band edges, so the three aren't independent. Spin–orbit coupling is left out. Where an element has several sites, members may be on different ones. A value that isn't settled is left out, and the members' own records have further doubts. On 104 measured levels r²SCAN was 14% of the gap off on average, which passed our mark. It missed on 3d metals on a site and in Ge. On 105 measured levels HSE06 was 13% of the gap off on average, which passed our mark. It missed on 3d metals on a site, on interstitials and in Ge. On 98 measured levels DD-RSH-CAM was 16% of the gap off on average, which passed our mark. It missed on 3d metals on a site, on interstitials, in Ge, on single acceptors, on interstitial hydrogen and on 3d metals. The tests of the method as it's run here weren't blind: the calculation, and our rules for which values count, were refined after results on those cases had been seen, though nothing was fitted to them. In earlier blind tests against measurement, all three passed our mark on hydrogen and missed it on single donors, and r²SCAN passed it on 3d metals and missed it on single acceptors. A level in the gap is never negative, so the tally of signs says nothing here."], "members": [{"member": "In3AlAs4 (P-43m)", "note": "It isn't settled in HSE06 and DD-RSH-CAM. It has no larger supercell.", "r²SCAN+rVV10": 0.14}, {"member": "GaAlSb2 (P-4m2)", "note": "A spread carrier makes it less sure in HSE06. It isn't settled in DD-RSH-CAM.", "r²SCAN+rVV10": 0.11, "HSE06": 0.09}, {"member": "Al2SbAs (P-4m2)", "note": "A spread carrier makes it less sure in DD-RSH-CAM.", "r²SCAN+rVV10": 0.55, "HSE06": 0.32, "DD-RSH-CAM": 0.32}, {"member": "Ga7AlAs8 (F-43m)", "note": "A spread carrier makes it less sure in HSE06. It isn't settled in DD-RSH-CAM.", "r²SCAN": 0.21, "HSE06": 0.18}, {"member": "Al4Sb3As (P-43m)", "note": "It has no larger supercell.", "r²SCAN+rVV10": 0.34, "HSE06": 0.09, "DD-RSH-CAM": 0.07}, {"member": "Ga3AlAs4 (P-43m)", "note": "It isn't settled in HSE06 and DD-RSH-CAM. It has no larger supercell.", "r²SCAN": 0.15}, {"member": "Al8SbAs7 (F-43m)", "note": "A spread carrier makes it less sure in DD-RSH-CAM.", "r²SCAN": 0.76, "HSE06": 0.49, "DD-RSH-CAM": 0.49}, {"member": "AlSb (F-43m)", "note": "A spread carrier makes it less sure in HSE06 and DD-RSH-CAM.", "r²SCAN+rVV10": 0.22, "HSE06": 0.19, "DD-RSH-CAM": 0.23}, {"member": "GaAlAs2 (P-4m2)", "note": "A spread carrier makes it less sure in HSE06 and DD-RSH-CAM.", "r²SCAN": 0.26, "HSE06": 0.24, "DD-RSH-CAM": 0.26}, {"member": "AlAs (F-43m)", "note": "A spread carrier makes it less sure in HSE06. It isn't settled in DD-RSH-CAM.", "r²SCAN": 0.63, "HSE06": 0.37}, {"member": "InAl3As4 (P-43m)", "r²SCAN": 0.54, "HSE06": 0.26, "DD-RSH-CAM": 0.25}, {"member": "Ga3AlP4 (P-43m)", "r²SCAN": 0.63, "HSE06": 0.3, "DD-RSH-CAM": 0.24}, {"member": "InAlP2 (P-4m2)", "note": "It isn't settled in DD-RSH-CAM. It has no larger supercell.", "r²SCAN": 0.52, "HSE06": 0.17}, {"member": "AlP (F-43m)", "note": "It isn't settled in DD-RSH-CAM.", "r²SCAN": 0.86, "HSE06": 0.53}, {"member": "GaAl3P4 (P-43m)", "note": "It isn't settled in DD-RSH-CAM.", "r²SCAN": 0.72, "HSE06": 0.36}, {"member": "InAl3P4 (P-43m)", "r²SCAN": 0.74, "HSE06": 0.38, "DD-RSH-CAM": 0.35}, {"member": "YAl3N4 (Cm)", "r²SCAN": 1.79, "HSE06": 1.31, "DD-RSH-CAM": 1.47}, {"member": "InAl7N8 (Cm)", "r²SCAN": 2.48, "HSE06": 2.06, "DD-RSH-CAM": 2.41}, {"member": "Al7BN8 (Cm)", "r²SCAN": 2.35, "HSE06": 1.94, "DD-RSH-CAM": 2.32}, {"member": "LaAlO3 (R-3c)", "note": "It isn't settled in DD-RSH-CAM. It has no larger supercell.", "r²SCAN": 3.26, "HSE06": 2.59}, {"member": "GaAl7N8 (Cm)", "r²SCAN": 2.39, "HSE06": 2.0, "DD-RSH-CAM": 2.39}, {"member": "ScAl7N8 (Cm)", "r²SCAN": 2.49, "HSE06": 2.08, "DD-RSH-CAM": 2.38}, {"member": "AlN (P6_3mc)", "r²SCAN": 2.48, "HSE06": 2.09, "DD-RSH-CAM": 2.51}, {"member": "Y3Al5O12 (Ia-3d)", "note": "It isn't settled in DD-RSH-CAM.", "r²SCAN": 3.59, "HSE06": 2.9}, {"member": "Al2O3 (R-3c)", "note": "It has no larger supercell.", "r²SCAN": 3.98, "HSE06": 3.23, "DD-RSH-CAM": 4.06}, {"member": "AlF3 (R-3c)", "note": "At a charge of +2 the larger supercell gave no usable energy for its lowest state.", "r²SCAN": 5.07, "HSE06": 4.79, "DD-RSH-CAM": 8.31}], "agreement": {"margin": 0.05, "all methods": {"on_each_member's_sign": {"agree": 24, "disagree": 0}, "on_each_pair's_order": {"agree": 208, "disagree": 2, "too_close_to_tell": 25}}, "r²SCAN against HSE06": {"on_each_member's_sign": {"agree": 20, "disagree": 0}, "on_each_pair's_order": {"agree": 173, "disagree": 1, "too_close_to_tell": 16}, "mean_difference": 0.374, "mean_absolute_difference_as_percent_of_the_mean_size": 26.5, "mean_absolute_difference_in_changes_between_members_as_percent_of_their_mean_size": 13.9}, "DD-RSH-CAM against HSE06": {"on_each_member's_sign": {"agree": 16, "disagree": 0}, "on_each_pair's_order": {"agree": 107, "disagree": 0, "too_close_to_tell": 13}, "mean_difference": 0.393, "mean_absolute_difference_as_percent_of_the_mean_size": 30.0, "mean_absolute_difference_in_changes_between_members_as_percent_of_their_mean_size": 45.5}, "r²SCAN+rVV10 against HSE06": {"on_each_member's_sign": {"agree": 4, "disagree": 0}, "on_each_pair's_order": {"agree": 4, "disagree": 1, "too_close_to_tell": 1}, "mean_difference": 0.133, "mean_absolute_difference_as_percent_of_the_mean_size": 76.8, "mean_absolute_difference_in_changes_between_members_as_percent_of_their_mean_size": 112.7}}}, {"quantity": "formation energy from the elements at 0 K, with the Fermi level in mid-gap, in eV", "methods_and_checks": ["The guest comes from its element at 0 K, and any atom that it replaces returns to its own, so no compound limits their chemical potentials. The Fermi level is in the middle of HSE06's gap, and each method has its own lowest charge there. The elements have r²SCAN's structures and magnetic orders in each method, but for weak moments and moves worth under 0.05 eV, and any change that r²SCAN found in a larger supercell is added in each. Unless it's noted otherwise, the r²SCAN and rev-vdW-DF2 values are VASP's, shifted by our DFT code's difference from it on single points in r²SCAN. The HSE06 value comes from the same code and supercells as its levels, with no dispersion forces. The rev-vdW-DF2 value comes from single points in VASP on r²SCAN's structures and spins, at each charge within 0.5 eV of the lowest in r²SCAN. HSE06's and rev-vdW-DF2's formation energies haven't been checked against measurements."], "members": [{"member": "In3AlAs4 (P-43m)", "note": "It has no larger supercell.", "r²SCAN+rVV10": 2.08, "rev-vdW-DF2": 2.35}, {"member": "GaAlSb2 (P-4m2)", "note": "HSE06's value rests on elemental Co, and a hybrid is poorly suited to a magnetic metal.", "r²SCAN+rVV10": 1.5, "HSE06": 0.73, "rev-vdW-DF2": 1.65}, {"member": "Al2SbAs (P-4m2)", "note": "The charge in mid-gap is −1 in r²SCAN+rVV10, −1 in HSE06, 0 in rev-vdW-DF2. HSE06's value rests on elemental Co, and a hybrid is poorly suited to a magnetic metal.", "r²SCAN+rVV10": 1.83, "HSE06": 0.95, "rev-vdW-DF2": 1.99}, {"member": "Ga7AlAs8 (F-43m)", "note": "HSE06's value rests on elemental Co, and a hybrid is poorly suited to a magnetic metal.", "r²SCAN": 1.62, "HSE06": 0.93, "rev-vdW-DF2": 1.87}, {"member": "Al4Sb3As (P-43m)", "note": "HSE06's value rests on elemental Co, and a hybrid is poorly suited to a magnetic metal. It has no larger supercell.", "r²SCAN+rVV10": 1.78, "HSE06": 0.88, "rev-vdW-DF2": 2.06}, {"member": "Ga3AlAs4 (P-43m)", "note": "It has no larger supercell.", "r²SCAN": 1.69, "rev-vdW-DF2": 1.99}, {"member": "Al8SbAs7 (F-43m)", "note": "The charge in mid-gap is −1 in r²SCAN, −1 in HSE06, 0 in rev-vdW-DF2. HSE06's value rests on elemental Co, and a hybrid is poorly suited to a magnetic metal.", "r²SCAN": 1.93, "HSE06": 1.14, "rev-vdW-DF2": 2.06}, {"member": "AlSb (F-43m)", "note": "HSE06's value rests on elemental Co, and a hybrid is poorly suited to a magnetic metal.", "r²SCAN+rVV10": 1.5, "HSE06": 0.63, "rev-vdW-DF2": 1.75}, {"member": "GaAlAs2 (P-4m2)", "note": "HSE06's value rests on elemental Co, and a hybrid is poorly suited to a magnetic metal.", "r²SCAN": 1.72, "HSE06": 0.98, "rev-vdW-DF2": 2.0}, {"member": "AlAs (F-43m)", "note": "HSE06's value rests on elemental Co, and a hybrid is poorly suited to a magnetic metal.", "r²SCAN": 1.97, "HSE06": 1.14, "rev-vdW-DF2": 2.33}, {"member": "InAl3As4 (P-43m)", "note": "HSE06's value rests on elemental Co, and a hybrid is poorly suited to a magnetic metal.", "r²SCAN": 1.77, "HSE06": 0.93, "rev-vdW-DF2": 2.13}, {"member": "Ga3AlP4 (P-43m)", "note": "HSE06's value rests on elemental Co, and a hybrid is poorly suited to a magnetic metal.", "r²SCAN": 1.65, "HSE06": 0.98, "rev-vdW-DF2": 1.9}, {"member": "InAlP2 (P-4m2)", "note": "HSE06's value rests on elemental Co, and a hybrid is poorly suited to a magnetic metal. It has no larger supercell.", "r²SCAN": 1.8, "HSE06": 1.04, "rev-vdW-DF2": 2.12}, {"member": "AlP (F-43m)", "note": "HSE06's value rests on elemental Co, and a hybrid is poorly suited to a magnetic metal.", "r²SCAN": 2.21, "HSE06": 1.45, "rev-vdW-DF2": 2.54}, {"member": "GaAl3P4 (P-43m)", "note": "HSE06's value rests on elemental Co, and a hybrid is poorly suited to a magnetic metal.", "r²SCAN": 2.03, "HSE06": 1.28, "rev-vdW-DF2": 2.34}, {"member": "InAl3P4 (P-43m)", "note": "HSE06's value rests on elemental Co, and a hybrid is poorly suited to a magnetic metal.", "r²SCAN": 1.99, "HSE06": 1.2, "rev-vdW-DF2": 2.34}, {"member": "YAl3N4 (Cm)", "note": "The charge in mid-gap is −1 in r²SCAN, −1 in HSE06, 0 in rev-vdW-DF2. HSE06's value rests on elemental Co, and a hybrid is poorly suited to a magnetic metal.", "r²SCAN": 3.89, "HSE06": 2.83, "rev-vdW-DF2": 4.34}, {"member": "InAl7N8 (Cm)", "note": "The charge in mid-gap is 0 in r²SCAN, −1 in HSE06, 0 in rev-vdW-DF2. HSE06's value rests on elemental Co, and a hybrid is poorly suited to a magnetic metal.", "r²SCAN": 4.54, "HSE06": 3.67, "rev-vdW-DF2": 4.97}, {"member": "Al7BN8 (Cm)", "note": "HSE06's value rests on elemental Co, and a hybrid is poorly suited to a magnetic metal.", "r²SCAN": 4.2, "HSE06": 3.15, "rev-vdW-DF2": 4.68}, {"member": "LaAlO3 (R-3c)", "note": "The charge in mid-gap is 0 in r²SCAN, −1 in HSE06, 0 in rev-vdW-DF2. HSE06's value rests on elemental Co, and a hybrid is poorly suited to a magnetic metal. It has no larger supercell.", "r²SCAN": 5.2, "HSE06": 4.61, "rev-vdW-DF2": 5.33}, {"member": "GaAl7N8 (Cm)", "note": "HSE06's value rests on elemental Co, and a hybrid is poorly suited to a magnetic metal.", "r²SCAN": 4.46, "HSE06": 3.36, "rev-vdW-DF2": 4.99}, {"member": "ScAl7N8 (Cm)", "note": "HSE06's value rests on elemental Co, and a hybrid is poorly suited to a magnetic metal.", "r²SCAN": 4.21, "HSE06": 3.15, "rev-vdW-DF2": 4.73}, {"member": "AlN (P6_3mc)", "note": "HSE06's value rests on elemental Co, and a hybrid is poorly suited to a magnetic metal.", "r²SCAN": 4.39, "HSE06": 3.29, "rev-vdW-DF2": 4.92}, {"member": "Y3Al5O12 (Ia-3d)", "note": "The charge in mid-gap is 0 in r²SCAN, −1 in HSE06, 0 in rev-vdW-DF2. HSE06's value rests on elemental Co, and a hybrid is poorly suited to a magnetic metal.", "r²SCAN": 5.46, "HSE06": 4.68, "rev-vdW-DF2": 5.64}, {"member": "Al2O3 (R-3c)", "note": "The charge in mid-gap is −1 in r²SCAN, −1 in HSE06, 0 in rev-vdW-DF2. HSE06's value rests on elemental Co, and a hybrid is poorly suited to a magnetic metal. It has no larger supercell.", "r²SCAN": 5.11, "HSE06": 3.85, "rev-vdW-DF2": 5.32}, {"member": "AlF3 (R-3c)", "note": "HSE06's value rests on elemental Co, and a hybrid is poorly suited to a magnetic metal. At a charge of +2 the larger supercell gave no usable energy for its lowest state.", "r²SCAN": 6.96, "HSE06": 5.61, "rev-vdW-DF2": 7.71}], "agreement": {"margin": 0.1, "all methods": {"on_each_member's_sign": {"agree": 26, "disagree": 0}, "on_each_pair's_order": {"agree": 256, "disagree": 0, "too_close_to_tell": 44}}, "HSE06 against rev-vdW-DF2": {"on_each_member's_sign": {"agree": 24, "disagree": 0}, "on_each_pair's_order": {"agree": 238, "disagree": 0, "too_close_to_tell": 38}, "mean_difference": -1.22, "mean_absolute_difference_as_percent_of_the_mean_size": 35.8, "mean_absolute_difference_in_changes_between_members_as_percent_of_their_mean_size": 18.8}, "r²SCAN against rev-vdW-DF2": {"on_each_member's_sign": {"agree": 21, "disagree": 0}, "on_each_pair's_order": {"agree": 185, "disagree": 0, "too_close_to_tell": 25}, "mean_difference": -0.355, "mean_absolute_difference_as_percent_of_the_mean_size": 9.8, "mean_absolute_difference_in_changes_between_members_as_percent_of_their_mean_size": 9.1}, "r²SCAN+rVV10 against rev-vdW-DF2": {"on_each_member's_sign": {"agree": 5, "disagree": 0}, "on_each_pair's_order": {"agree": 8, "disagree": 0, "too_close_to_tell": 2}, "mean_difference": -0.222, "mean_absolute_difference_as_percent_of_the_mean_size": 11.3, "mean_absolute_difference_in_changes_between_members_as_percent_of_their_mean_size": 21.6}}}]}